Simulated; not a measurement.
{"formula": "Pd6Cu5Au", "space_group": "Cmmm", "property": "Bader charges", "method": {"name": "r²SCAN, with Bader's analysis of the density", "program": "our DFT code", "known_error": "In our tests on over 100 crystals, our DFT code's and VASP's mean charges of an element differed by 0.01 e in the median, and by about 0.3 e at most, in perchlorates, where our DFT code's match a calculation with all the electrons."}, "notes": ["A Bader charge is not an oxidation state: in a salt it's usually smaller, and in an alloy it also counts how the atoms share the space.", "Our own script averages the atoms' charges, and gives any maximum of the density on a bond between two like atoms of a non-metal or metalloid to those atoms.", "Electrons between the atoms, as in an electride, count as an atom's unless the density has a maximum there.", "The values leave out spin–orbit coupling."], "values": {"mean_charges_e": {"Pd": -0.19, "Cu": 0.28, "Au": -0.22}, "mean_basin_volumes_Å3": {"Pd": 15.6, "Cu": 11.1, "Au": 16.9}}, "structure": {"cell": {"a": 4.226, "b": 12.698, "c": 6.179}, "sites": [["Pd", "4k", 0, 0, 0.2322], ["Pd", "8n", 0, 0.3282, 0.2443], ["Cu", "2b", 0.5, 0, 0], ["Cu", "4i", 0, 0.1668, 0], ["Cu", "4j", 0, 0.1636, 0.5], ["Au", "2c", 0.5, 0, 0.5]], "relaxed_in": "r²SCAN", "starting_structure": "a calculated one from the Alexandria database"}, "ground_state": {"method": "r²SCAN", "program": "our DFT code", "energy_above_hull_meV_per_atom": 23, "magnetic_order": "none"}, "run_times": {"this_property": ["Our DFT code, r²SCAN single point with Bader charges (12 atoms, 540 k-points): 1.9 min on 4 vCPUs (Intel Xeon)."]}}